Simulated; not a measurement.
{"subject": "Diffusion of one Hf adatom on θ-TaN(0001), with a full layer of NH in the places of the next N", "series": ["Adatoms on θ-TaN(0001), with a full layer of NH in the places of the next N, in which the adatom changes"], "substrate": "The cell has Ta₄₈H₁₂N₄₈ and one adatom, in 10.15 × 10.15 Å at 120°, and is 26.4 Å high. The slab was cut from the bulk crystal, with 7 atomic layers, and Ta outermost on both sides before its top was covered. The lowest 3 are held at the bulk's places. Its lattice constants are r²SCAN+rVV10's. θ-TaN has the structure of WC, and isn't the usual hexagonal phase, ε. Barrier films are mostly cubic or amorphous. The full, ordered layer is an idealised ending. The clean slab was relaxed in each semilocal method, also from one random shake, which found nothing lower by over 0.02 eV.", "method": {"rev-vdW-DF2": "Plane-wave PAW in the DFT code, with a cutoff of 510 eV (the middle of a smooth one), 3 × 3 k-points centred on Γ, Gaussian smearing of 0.15 eV extrapolated to zero, and a dipole correction. Sites and saddles were run without spin, unless a test of each found a lower magnetic state. Each site and saddle is converged to 0.03 eV/Å on DFT's own forces, and each saddle's DFT curvature along its path is negative or nearly zero, unless a doubt says otherwise. Forces had an SCF tolerance of 1e-6 eV an atom, which is looser than the default. Each energy had the default, and the program's search for lower electronic states. In a magnetic slab that search keeps the order of the slab's moments.", "r²SCAN+rVV10": "Converged in the same way in the same cell, with a cutoff of 510 eV. rev-vdW-DF2's points didn't give its barriers, so it had a search of its own, from those paths.", "RPBE": "Converged in the same way in the same cell, with a cutoff of 510 eV. rev-vdW-DF2's points didn't give its barriers, so it had a search of its own, from those paths.", "search": "The learned potential PET-MAD-S v1.6.0 and then PET-OMat-S v1.0.0, corrected to this case's 43 rev-vdW-DF2 points, proposed the structures. From 6 unlike places it found 4 sites and traced 5 paths between sites. Exchange with the surface's atoms isn't covered. Every energy here is DFT's, but which sites a saddle joins, and the stability of each point in other directions, rest on that corrected potential. Two uncorrected potentials also relaxed starts on and between the surface's caps, and gave no new low site.", "left_out": "The energies have no zero-point or thermal part, and no spin–orbit coupling. The cell is neutral, and the surface has no defects but those named."}, "known_errors": ["Against 87 measured barriers on flat faces, mostly of metals, r²SCAN+rVV10's median error is 26% (0.08 eV), more often too high than too low, which misses our mark of 20%. Between cases that share an adatom or a substrate and differ by over 0.1 eV, it has the right order in 169 of 186 pairs, with a mean error of 47% of the mean difference. The measurements have errors too, and those of different laboratories sometimes differ severalfold. Only 9 of them aren't on metals (Ge(001), Si(001), TiO2(110), graphene), and there the median error is 31% (0.09 eV), or 26% in PBEsol.", "Against 26 measured adsorption energies of metal atoms, nearly all on metals, r²SCAN+rVV10's median error is 26% (0.53 eV; always guessing the measured median gives 15%), and it binds too strongly in 21. That misses our mark of 10%.", "A harder search from other starts, begun on another potential, was made for 19 random cases of this sort (4 slower ones, on the less symmetric faces above all, had not ended, and may do worse). It changed 1 of 18 barriers by over 0.03 eV (+0.12 eV), and 3 more had a value in only one of the searches. Rearranged structures are only met by chance, and it met one over 0.1 eV below the usual search's lowest in 4 of those cases. In one its lowest site was 0.1 eV (3%) lower.", "Thicker or wider slabs of this sort weren't tried with an adatom."], "meanings": "An adsorption energy is from the clean slab and the free atom, and is negative where the atom binds. A barrier for hopping is the highest saddle on the lowest route that was found from the adatom's lowest site to a copy of it, less that site's energy. A structure counts as rearranged, and not as a site, if an atom of the slab has left its place, or if the adatom lies over 2 Å below where it would touch the slab from above (by covalent radii). Hydrogen isn't counted in that height, and at a site the hydrogens may have turned, and one may have left its atom, by up to 4.2 Å.", "doubts": ["Some of these results are doubtful; see the notes after them."], "energies_eV": {"barrier for hopping, in the easiest direction": {"r²SCAN+rVV10": 1.783, "RPBE": 1.639}, "adsorption energy": {"rev-vdW-DF2": -7.764, "r²SCAN+rVV10": -8.181, "RPBE": -7.029}}, "not_found": ["rev-vdW-DF2 has no barrier for hopping in the easiest direction, as it didn't converge on a saddle at the top of the path."], "agreement_between_methods": ["The barrier for hopping spans 0.144 eV among these 2 methods, or 8% of their mean size.", "The adsorption energy spans 1.152 eV among these 3 methods, or 15% of their mean size.", "They agree on the sign of each energy that more than one of them gives."], "rates_per_second": {"about": "At 25, 100, 250 and 400 °C, for crossing one copy of that saddle from the site that its barrier counts from, by transition-state theory with no tunnelling or recrossing. The prefactors haven't been checked against measurements, and an error of 0.1 eV in a barrier changes a rate 49-fold at 25 °C and 5.6-fold at 400 °C.", "hopping, in the easiest direction": {"prefactor": "6.2e12, 7.8e12, 1.1e13, 1.4e13 (assumed to be kT/h, so these rates may be tenfold off or more)", "r²SCAN+rVV10": "4.5e-18, 6.4e-12, 7.3e-5, 6.3e-1", "RPBE": "1.2e-15, 5.7e-10, 1.8e-3, 7.5e0", "fastest_over_slowest": "2.7e2, 88, 24, 12"}}, "sites_and_saddles_in_rev-vdW-DF2": {"lowest site": {"nearest_neighbours_A": "1 H at 1.92, 1 N at 1.95, 2 N at 2.07, 1 H at 2.60, 1 H at 2.61, 2 Ta at 2.99, 1 Ta at 3.13", "height_over_the_clean_slab's_outermost_atom_A": 0.24, "most_displaced_atom_of_the_slab": "H, by 2.52 Å, with its neighbours 1 Hf at 1.92 Å", "adatom's_Bader_charge_e": 2.09, "adatom's_Hirshfeld_moment_muB": 0.0, "change_in_the_work_function_eV": 0.58, "atoms_around_the_adatom_A": "Hf 0.00 0.00 0.00; H -0.11 0.17 1.91; N -0.78 1.34 -1.19; N -0.75 -1.60 -1.09; N 1.76 -0.15 -1.09; H -1.15 -2.30 -0.42; H 2.57 -0.16 -0.43; Ta -1.62 -0.16 -2.51; Ta 0.95 1.32 -2.51; Ta 0.95 -1.65 -2.48; H -3.34 -0.14 -0.23; H 1.79 2.82 -0.23; N -3.31 -0.16 -1.26; N 1.79 2.79 -1.26; H 1.82 -3.14 -0.22; N 1.80 -3.11 -1.24; Ta -1.59 2.75 -2.49"}, "other site 1": {"energy_over_the_lowest_site_eV": 1.362, "nearest_neighbours_A": "1 N at 1.93, 1 H at 1.94, 2 N at 2.13, 2 H at 2.62, 1 Ta at 2.76", "height_over_the_clean_slab's_outermost_atom_A": 0.41, "most_displaced_atom_of_the_slab": "H, by 2.52 Å, with its neighbours 1 Hf at 1.94 Å", "adatom's_Bader_charge_e": 2.13, "adatom's_Hirshfeld_moment_muB": 0.0, "change_in_the_work_function_eV": 0.57, "atoms_around_the_adatom_A": "Hf 0.00 0.00 0.00; N 0.69 -1.19 -1.36; H 0.19 -0.34 1.90; N 0.73 1.61 -1.19; N -1.76 0.17 -1.19; H -2.38 0.84 -0.68; H 0.47 2.48 -0.68; Ta -0.17 0.29 -2.74; H -1.88 -2.75 -0.40; H 3.32 0.26 -0.40; N -1.85 -2.70 -1.41; N 3.26 0.25 -1.41; Ta -0.15 -2.66 -2.66; Ta 2.38 -1.20 -2.66; H -1.90 3.28 -0.39; N -1.84 3.18 -1.41; Ta -2.68 -1.21 -2.65; Ta 2.39 1.71 -2.65; Ta -0.16 3.19 -2.67; Ta -2.68 1.73 -2.67; H 3.22 -2.65 -0.40; H 0.69 -4.12 -0.40"}}, "in_the_other_searches": {"r²SCAN+rVV10": {"lowest site": {"nearest_neighbours_A": "1 H at 1.92, 1 N at 1.95, 2 N at 2.06, 2 H at 2.59, 2 Ta at 2.98, 1 Ta at 3.11", "size_of_the_adatom's_moment_muB": 0.0}, "saddle of the easiest hop": {"nearest_neighbours_A": "1 N at 1.90, 1 H at 1.92, 1 N at 2.05, 1 N at 2.46, 1 H at 2.53, 1 Ta at 2.75", "size_of_the_adatom's_moment_muB": 0.01}}, "RPBE": {"lowest site": {"nearest_neighbours_A": "1 H at 1.94, 1 N at 1.96, 2 N at 2.08, 2 H at 2.62, 2 Ta at 3.01, 1 Ta at 3.16", "size_of_the_adatom's_moment_muB": 0.0}, "saddle of the easiest hop": {"nearest_neighbours_A": "1 N at 1.91, 1 H at 1.94, 1 N at 2.07, 1 N at 2.50, 1 H at 2.57, 1 H at 2.75, 1 Ta at 2.79", "size_of_the_adatom's_moment_muB": 0.0}}}, "clean_surface": {"work_function_eV": {"rev-vdW-DF2": 3.18, "r²SCAN+rVV10": 2.89, "RPBE": 2.87}, "top_layer's_d_band_centre_from_the_Fermi_level_eV": {"rev-vdW-DF2": {"Ta": 2.07}}, "largest_Hirshfeld_moment_of_an_atom_muB": {"rev-vdW-DF2": 0.0, "r²SCAN+rVV10": 0.32, "RPBE": 0.0}}, "free_atom": {"moment_muB": {"rev-vdW-DF2": 2.0, "r²SCAN+rVV10": 2.0, "RPBE": 2.0}}, "notes_on_the_results": {"doubts": ["At the lowest site one N–H bond has gone from 1.02 to 3.38 Å, with that H 1.92 Å from the adatom. So the adsorption energy includes a partial or whole reaction with the surface, and a hop may break and remake such bonds. Routes on which the atom carries that H away weren't counted, and may be far easier.", "For the clean slab, the program warned in r²SCAN+rVV10 that a lower magnetic order may exist.", "For the lowest site, the program warned in r²SCAN+rVV10 that it couldn't confirm the electronic state as the lowest.", "The clean slab is magnetic in r²SCAN+rVV10 (up to 0.32 μB on an atom), but not in rev-vdW-DF2 and RPBE. That magnetism may be an error of the functional, which its values then carry."]}, "run_times": ["r²SCAN+rVV10 relaxation of a clean slab (108 atoms): 7,607 s on 16 vCPUs (AMD EPYC).", "rev-vdW-DF2 relaxation of a clean slab, 2 runs (108 atoms): 105 to 492 s each on 16 vCPUs (AMD EPYC).", "search for sites and paths on the learned potential PET-MAD-S v1.6.0 (109 atoms): 546 s on 8 vCPUs (Intel Xeon).", "rev-vdW-DF2 single points that steer the search in the DFT code, 7 runs (109 atoms): 71 to 1,360 s each on 16 vCPUs (AMD EPYC, AMD EPYC 9755, Intel Xeon).", "search for sites and paths on the learned potential PET-OMat-S v1.0.0, corrected to the DFT points so far, 17 runs (109 atoms): 202 to 1,612 s each on 8 vCPUs (AMD EPYC, Intel Xeon).", "rev-vdW-DF2 points that settle a minimum, and its search for lower states, in the DFT code, 2 runs (109 atoms): 858 to 868 s each on 16 vCPUs (AMD EPYC).", "rev-vdW-DF2 points that settle a saddle, and its search for lower states, in the DFT code, 6 runs (109 atoms): 241 to 1,418 s each on 16 vCPUs (AMD EPYC, Intel Xeon).", "search for sites between the caps, on the learned potential PET-MAD-S v1.6.0 (109 atoms): 83 s on 16 vCPUs (AMD EPYC).", "search for sites between the caps, on the learned potential PET-OMat-S v1.0.0 (109 atoms): 69 s on 16 vCPUs (AMD EPYC).", "rev-vdW-DF2 single point of a clean slab, with the search for lower states, in the DFT code (108 atoms): 520 s on 16 vCPUs (AMD EPYC).", "rev-vdW-DF2 states of a free atom in the DFT code (1 atoms): 42 s on 8 vCPUs (AMD EPYC).", "r²SCAN+rVV10 single point of a clean slab, with the search for lower states, in the DFT code (108 atoms): 3,255 s on 16 vCPUs (AMD EPYC).", "r²SCAN+rVV10 states of a free atom in the DFT code (1 atoms): 101 s on 8 vCPUs (AMD EPYC).", "r²SCAN+rVV10 points that settle a minimum, and its search for lower states, in the DFT code (109 atoms): 2,477 s on 32 vCPUs (AMD EPYC).", "r²SCAN+rVV10 single points that steer the search in the DFT code, 17 runs (109 atoms): 1,501 to 7,532 s each on 16 vCPUs (AMD EPYC, Intel Xeon, Intel Xeon 6975P-C).", "search for sites and paths on the learned potential PET-OMat-S v1.0.0, corrected to the DFT points so far, 2 runs (109 atoms): 632 to 1,760 s each on 16 vCPUs (AMD EPYC, Intel Xeon).", "r²SCAN+rVV10 points that settle a saddle, and its search for lower states, in the DFT code, 4 runs (109 atoms): 1,668 to 11,238 s each on 16 vCPUs (Intel Xeon, Intel Xeon 6975P-C).", "r²SCAN+rVV10 points that settle a minimum, and its search for lower states, in the DFT code (109 atoms): 14,079 s on 16 vCPUs (Intel Xeon Platinum 8488C).", "r²SCAN+rVV10 points that settle a saddle, and its search for lower states, in the DFT code (109 atoms): 247 s on one H100.", "RPBE relaxation of a clean slab, 2 runs (108 atoms): 105 to 1,161 s each on 16 vCPUs (AMD EPYC).", "RPBE single point of a clean slab, with the search for lower states, in the DFT code (108 atoms): 1,010 s on 16 vCPUs (AMD EPYC).", "RPBE states of a free atom in the DFT code (1 atoms): 24 s on 8 vCPUs (AMD EPYC).", "RPBE points that settle a minimum, and its search for lower states, in the DFT code, 2 runs (109 atoms): 735 to 1,252 s each on 16 vCPUs (Intel Xeon).", "RPBE single points that steer the search in the DFT code, 4 runs (109 atoms): 106 to 581 s each on 16 vCPUs (AMD EPYC, AMD EPYC 9755).", "RPBE points that settle a saddle, and its search for lower states, in the DFT code, 5 runs (109 atoms): 182 to 1,171 s each on 16 vCPUs (AMD EPYC, Intel Xeon)."]}